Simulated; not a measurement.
{"formula": "Sr2Zn2Ga", "space_group": "C2/m", "property": "orbital make-up of the electronic states", "method": {"name": "r²SCAN, with Löwdin's projections of the states", "program": "our DFT code", "known_error": "In our tests on 61 crystals, our DFT code and VASP agreed within 0.05 eV on a centre and 1 point on a share nine times in ten, but another choice of orbitals often changes a share by 10 to 60% of itself, and typically moves a centre by 0.1 eV, or by 0.3 for an early metal's d and 0.7 for a metal's p."}, "notes": ["Our DFT code projects the states on free atoms' orbitals, made orthogonal by Löwdin's method, and our own script averages over energy, so counts and shares are approximate.", "A shell's centre is the mean energy of the middle 80% of its filled states, over all its element's atoms, and its marks are the means around their 10% and 90% points. Its count includes its share of the bonds, so a formally empty shell has one too.", "In our tests against measurement (in arXiv:1505.05245 and arXiv:2007.11150), r²SCAN put the d states of Zn and Cd 1.6 to 3.2 eV too high.", "Energies are from the Fermi level, and states are counted down to −17 eV. A shell may have gaps between its marks, so its centre is a mean and needn't be a level. Weight in a distant band can pull a mark far out, and the centre too.", "Densities of states are of both spins, and are converged to about 5%, except beside narrow peaks and in dips. Those at the Fermi level are averaged over about 0.1 eV, so beside a steep edge they take in its tail.", "The rest of the states lies in shells that aren't named, such as most elements' outer s, or in no orbital, as between the atoms. Most metals' empty p shells aren't projected on, so their neighbours' counts and shares take in part of that weight.", "The empty d shell of Sr is projected on for the shares, and not for the counts.", "The d shell of Sr is wide enough to take in part of the neighbours' states, so its weight at the Fermi level can be too high."], "caution": "The crystal's structure or ground state is in some doubt; see the notes after the results.", "values": {"filled_shells": {"Zn 3d": {"electrons_per_atom": 10.0, "centre_eV": -7.23, "lower_mark_eV": -7.5, "upper_mark_eV": -7.0}, "Ga 4s": {"electrons_per_atom": 1.7, "centre_eV": -5.89, "lower_mark_eV": -7.8, "upper_mark_eV": -2.4}, "Ga 4p": {"electrons_per_atom": 3.5, "centre_eV": -1.62, "lower_mark_eV": -4.6, "upper_mark_eV": -0.3}}, "states_at_the_fermi_level_per_eV_per_atom": 0.55, "mean_states_per_eV_per_atom_in_ranges_from_the_fermi_level": {"−1.5 to 0 eV": 0.56, "−0.3 to 0 eV": 0.63, "0 to 0.3 eV": 0.52, "0 to 1.5 eV": 0.53}, "shares_at_the_fermi_level_percent": {"Sr 4d": 46, "Ga 4p": 29, "Ga 4s": 1, "Zn 3d": 1, "the rest": 23}, "states_at_the_fermi_level_per_eV_per_atom_of_its_element": {"Sr 4d": 0.64, "Zn 3d": 0.009, "Ga 4s": 0.025, "Ga 4p": 0.81}}, "structure": {"cell": {"a": 11.241, "b": 4.643, "c": 11.576, "beta": 118.5}, "sites": [["Sr", "4i", 0.0281, 0, 0.3456], ["Sr", "4i", 0.206, 0, 0.1147], ["Zn", "4i", 0.3551, 0, 0.4376], ["Zn", "4i", 0.4919, 0, 0.8854], ["Ga", "4i", 0.2693, 0, 0.6568]], "relaxed_in": "r²SCAN", "starting_structure": "a calculated one from the Alexandria database"}, "ground_state": {"method": "r²SCAN", "program": "our DFT code", "energy_above_hull_meV_per_atom": 21, "magnetic_order": "ferromagnetic", "kind_of_order_is_decided_in_this_method": false}, "notes_on_the_results": {"notes": ["Within 1.5 eV of the Fermi level the density of states, per eV and atom and averaged over about 0.1 eV, is highest (0.74) at −0.35 eV. Within 1.5 eV of the Fermi level it is lowest (0.37) at −1.35 eV.", "The remaining notes are on the crystal's structure and ground state.", "The magnetic order is undecided, since no order with opposed spins was tried. DFT often gives a metal weak moments that the real one lacks, so this one's may not be real."]}, "run_times": {"this_property": ["Our DFT code, r²SCAN single point with density of states, 2 runs (10 atoms, 9×9×9 k-mesh, 16×16×16 k-mesh for the density of states, spin-polarised): 5.0 to 5.5 min each on 16 vCPUs (AMD EPYC).", "Of these, the runs added for the analysis of the shells (methods run: r²SCAN) used 81 vCPU-minutes.", "Of these, the runs added for the analysis of the Fermi level (methods run: r²SCAN) used 88 vCPU-minutes.", "A calculation may also rest on runs that weren't added for it."]}}